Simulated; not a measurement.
{"formula": "ZnPSeS2", "space_group": "C2/m", "property": "large polarons", "method": {"name": "r²SCAN+rVV10, by Fröhlich's model and Feynman's solution of it, from the band masses, the Born charges and the vibrations at Γ, with the response to a field in r²SCAN", "program": "dft", "known_error": "In our tests on six simple semiconductors and halides, the electrons' coupling lay within 20% of the value that follows from measurements in five (listed by Devreese, arXiv:cond-mat/0004497) and was half of it in CuCl (whose measured phonon we took from memory), and holes, edges of d or f bands and compounds of Pb, Bi or Po weren't tested."}, "notes": ["Spin–orbit coupling is left out. Where an edge is made of the levels of Se, other than s levels, it can change that carrier's mass severalfold, and the other values change with the mass.", "Masses are in electron masses, at the polar phonons' energy from each band edge, and α is the Fröhlich coupling. The model leaves out short-range forces, which can trap a carrier whatever its α.", "Here k is in the reciprocal vectors of the cell that is given.", "The remaining notes are on the crystal's structure and ground state.", "The gap in r²SCAN+rVV10 is typically 20 to 30% too narrow, by our tests."], "values": {"electron_frohlich_coupling": 1.02, "electron_polaron_binding_meV": 24, "electron_polaron_mass_m_e": 0.32, "hole_frohlich_coupling": 1.66, "hole_polaron_binding_meV": 40, "hole_polaron_mass_m_e": 0.96, "mean_longitudinal_polar_phonon_meV": 24}, "structure": {"cell": {"a": 6.109, "b": 10.396, "c": 6.917, "beta": 106.89}, "sites": [["Zn", "4g", 0, 0.1693, 0], ["P", "4i", 0.4376, 0, 0.8336], ["Se", "4i", 0.2464, 0, 0.2564], ["S", "8j", 0.2442, 0.3345, 0.2394]], "relaxed_in": "r²SCAN+rVV10", "starting_structure": "a calculated one, made by putting other elements into a structure from the Materials Project or the Crystallography Open Database and relaxing it with the learned potential PET-OMat"}, "ground_state": {"method": "r²SCAN+rVV10", "program": "dft", "energy_above_hull_meV_per_atom": 5, "magnetic_order": "none"}, "notes_on_the_results": {"notes": ["ε∞ is 6.45 and ε₀ is 14.1, and 1/ε∞ − 1/ε₀, as a mean over directions, is 0.0787. The longitudinal polar modes that screen most lie between 14 and 66 meV. One mean stands for them only roughly.", "Electrons, at Γ: the conductivity mass is 0.27, and α uses ⟨√m⟩² = 0.28. Summed over the polar modes, α is 1.02, and with a mean phonon of 24 meV the length √(ħ/2mω) is 24.0 Å. The polaron is bound by 24.4 meV, and its mass is 0.32.", "Holes, at a point near k = (0.64, 0, −0.6): the conductivity mass is 0.64, and α uses ⟨√m⟩² = 0.78. Summed over the polar modes, α is 1.66, and with a mean phonon of 24 meV the length √(ħ/2mω) is 14.4 Å. The polaron is bound by 39.9 meV, and its mass is 0.96. With the band's anisotropy, the coupling is taken to add to the polaron's mass as α = 2.14 would in a round band. By direction and band, the masses run from about 0.42 to 4.4 or more, so one mass stands for them only roughly."]}, "run_times": {"this_property": ["r²SCAN+rVV10 finite-difference Γ-point phonons with their ground state (10 atoms, 84 k-points): 34 s on 16 vCPUs (AMD EPYC).", "r²SCAN DFPT permittivity and Born charges with their ground state (10 atoms, 84 k-points, further k-points of its own for the field's response): 30 s on 16 vCPUs (AMD EPYC).", "r²SCAN+rVV10 single point with band energies, 2 runs (10 atoms, 48 k-points): 6 s (bands at 105 k-points) and 10 s (bands at 197 k-points) on 16 vCPUs (Intel Xeon).", "r²SCAN+rVV10 single point with band energies, 3 runs (10 atoms, 48 k-points): from 11 s to 12 s (both of those: bands at 11 k-points) on 4 vCPUs (Intel Xeon), summing to 34 s.", "Together these used 24 vCPU-minutes."]}}